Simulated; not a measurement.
{"formula": "Mn3NbO8", "space_group": "Cc", "property": "relaxed structure and formation energy", "method": {"name": "r²SCAN+U (U = 1.7 eV on Mn)", "program": "dft", "known_error": "On oxides and halides with a U in our tests, it missed measured formation enthalpies by 0.03 eV per atom and volumes by 1% on average. Its competing phases and elements may have used any of our builds. Put on one zero, their energies agreed within 0.13 meV per atom in nine of ten, but about one magnetic run in fifty ended in another state."}, "notes": ["A learned potential took the relaxation's first steps, and DFT finished it. No distortion of lower symmetry was looked for, except any that an order of spins or orbitals brings, so the crystal may be unstable against one.", "The hull is built from a list of measured and predicted phases of these elements, in the same method. Most of those were relaxed by a learned potential and then loosely by DFT, which in a few left the potential's cell as it was.", "The energies of the metals with a U, and of O₂, F₂ and Cl₂, each have a shift that is fitted to measured formation enthalpies.", "A label such as Mn1 counts that element's sites, in the structure's order.", "The formation energy is relative to Mn's fitted energy, bcc Nb and O₂'s fitted energy.", "Its gap is called direct or indirect in the zone of the magnetic cell, which is twice as large as the crystal's primitive cell and folds its bands.", "In our tests on oxides, the gap in r²SCAN with a U missed measured ones by 0.5 eV on average, and was about as often too wide as too narrow.", "r²SCAN+U can choose the wrong magnetic order, or give one to a crystal that really has none."], "caution": "Some of these results are doubtful; see the notes after them.", "values": {"formation_energy_eV_per_atom": -2.138, "energy_above_hull_meV_per_atom": 82, "band_gap_eV": 1.17, "gap_is_direct": false, "least_direct_gap_eV": 1.19, "density_g_per_cm3": 4.77, "volume_Å3_per_atom": 11.18, "magnetic_order": "antiferromagnetic", "kind_of_order_is_decided_in_this_method": true, "net_moment_μB_per_formula_unit": 0.0, "dimensions_of_bonding": 3, "is_polar": true, "nearest_neighbours_Å": {"Mn–O": 1.84, "Nb–O": 1.89}, "neighbours": {"Mn1": "6 O at 1.90 to 2.17 Å [MnO₆ octahedron, uneven bonds, angles 78 to 103°]", "Mn2 and Mn3": "6 O at 1.84 to 2.00 Å [MnO₆ octahedron, angles 82 to 99°]", "Nb": "6 O at 1.89 to 2.15 Å [NbO₆ octahedron, uneven bonds, angles 72 to 102°]", "O1, O6 and O8": "1 Nb at 1.89 to 1.96 Å and 2 Mn at 1.95 to 2.15 Å", "O2 and O7": "2 Mn at 1.84 to 1.96 Å and 1 Nb at 2.13 to 2.15 Å", "O3": "2 Mn at 1.84 and 2.17 Å and 1 Nb at 2.01 Å", "O4 and O5": "3 Mn at 1.88 to 1.92 Å"}, "shortest_distances_of_other_pairs_Å": {"Mn–Mn": 2.83, "Mn–Nb": 3.03}, "lowest_mixture_of_other_formulas": [{"formula": "MnO2", "space_group": "P4_2/mnm", "share_of_atoms": 0.625, "formation_energy_eV_per_atom": -1.836, "structure_is_from": "the Materials Project"}, {"formula": "MnNb2O6", "space_group": "Pbcn", "share_of_atoms": 0.375, "formation_energy_eV_per_atom": -2.861, "structure_is_from": "the Materials Project"}], "energy_above_that_mixture_meV_per_atom": 82}, "structure": {"cell": {"a": 5.881, "b": 9.875, "c": 9.25, "beta": 92.34}, "sites": [["Mn", "4a", 0, 0.0824, 0], ["Mn", "4a", 0.002, 0.4165, 0.5008], ["Mn", "4a", 0.255, 0.1712, 0.5026], ["Nb", "4a", 0.2453, 0.3386, 0.7839], ["O", "4a", 0.0037, 0.0852, 0.3838], ["O", "4a", 0.0328, 0.2563, 0.6139], ["O", "4a", 0.2203, 0.4825, 0.6299], ["O", "4a", 0.2439, 0.3355, 0.3989], ["O", "4a", 0.2575, 0.0017, 0.0954], ["O", "4a", 0.2672, 0.1692, 0.8778], ["O", "4a", 0.4627, 0.259, 0.6234], ["O", "4a", 0.4946, 0.0878, 0.3928]], "relaxed_in": "r²SCAN+U (U = 1.7 eV on Mn)", "before_relaxation": {"source": "a calculated one from the Materials Project", "space_group": "Cc", "cell": {"a": 5.988, "b": 10.162, "c": 9.393, "beta": 91.69}, "sites": [["Mn", "4a", 0, 0.0834, 0], ["Mn", "4a", 0.0014, 0.4161, 0.5012], ["Mn", "4a", 0.2527, 0.1697, 0.503], ["Nb", "4a", 0.2462, 0.3372, 0.7857], ["O", "4a", 0.0022, 0.0868, 0.3833], ["O", "4a", 0.0297, 0.2575, 0.6153], ["O", "4a", 0.2234, 0.4795, 0.6305], ["O", "4a", 0.2455, 0.3353, 0.4001], ["O", "4a", 0.2539, 0.0013, 0.0958], ["O", "4a", 0.2617, 0.1689, 0.8804], ["O", "4a", 0.4598, 0.2566, 0.6258], ["O", "4a", 0.4953, 0.0867, 0.3925]]}}, "notes_on_the_results": {"notes": ["Through its 6 O, each Mn shares edges with 4 Mn and 1 Nb, and corners with 2 Nb. Through its 6 O, Nb shares edges with 3 Mn, and corners with 6 Mn.", "Another structure of this formula, one from the Materials Project in space group Cmc2_1, lies 2 meV per atom below the crystal, which counts as a tie, and has nearly the same volume.", "Occupations of the d shells' natural orbitals, out of 1 for each spin, with U = 1.7 eV on Mn: Mn1, majority 0.99 × 3, 0.97, 0.46 and minority 0.26, 0.16, 0.08, 0.06 × 2; Mn2, majority 0.99 × 3, 0.51, 0.49 and minority 0.32 × 2, 0.14, 0.13, 0.10; Mn3, majority 0.99 × 3, 0.50, 0.48 and minority 0.33, 0.32, 0.16, 0.12, 0.10.", "The electrons with a U may settle in several states, and this is the lowest that a search found in this cell."]}, "run_times": {"relaxation_and_ground_state": ["The learned potential PET-OMat, first guess at the structure, which DFT may not use (24 atoms): 10 s on 4 vCPUs (AMD EPYC).", "r²SCAN+U single point, 42 runs (spin-polarised): from 8 s (24 atoms, 48 k-points, light settings) to 2.3 min (48 atoms, 90 k-points) on 16 vCPUs (AMD EPYC), summing to 18 min.", "r²SCAN+U search for the lowest filling of the orbitals (24 atoms, 12 k-points, spin-polarised, light settings): 45 s on 4 vCPUs (AMD EPYC).", "r²SCAN+U search for the lowest filling of the orbitals (48 atoms, 8 k-points, spin-polarised, light settings): 18 s on 16 vCPUs (AMD EPYC).", "r²SCAN+U relaxation, 3 runs (spin-polarised): from 38 s (24 atoms, 45 k-points, 9 steps) to 77 s (24 atoms, 75 k-points, 10 steps) on 16 vCPUs (AMD EPYC), summing to 3.0 min.", "r²SCAN+U single point with band energies, 3 runs (48 atoms, 90 k-points, spin-polarised): from 98 s (bands at 30 k-points) to 3.0 min (bands at 86 k-points) on 16 vCPUs (AMD EPYC), summing to 6.8 min.", "Together these used 7.7 vCPU-hours."]}}